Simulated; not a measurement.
{"formula": "MgO", "space_group": "Fm-3m", "property": "the optical frequencies, with the atoms that move in each", "method": {"name": "lattice dynamics at Γ, starting from the crystal as relaxed in revPBE", "program": "our DFT code", "run_in": "revPBE", "as_run": ["Our DFT code calculated the vibrations at Γ by perturbation theory in revPBE, for the relaxed crystal."], "in_general": "The harmonic frequencies at the zone centre of the primitive cell are calculated in the ground state's own method and magnetic order, for a metal or an insulator. They leave out the longitudinal shift, anharmonicity and the rest of the zone, so they can't show that a crystal is stable. Against 15 or more crystals' measurements, r²SCAN's and HSE06's highest frequency was typically 2 or 3% off, more if soft. Our DFT code gives the force constants, or VASP the forces on displaced atoms, from which our own scripts take them. The scripts impose the crystal's symmetry and the acoustic sum rule, and find the modes."}, "notes": ["Our DFT code calculated the vibrations at Γ by perturbation theory in revPBE, for the relaxed crystal."], "structure": {"cell": {"a": 4.289}, "sites": [["Mg", "4a", 0, 0, 0], ["O", "4b", 0.5, 0.5, 0.5]], "relaxed_in": "revPBE", "starting_structure": "a measured one from the Crystallography Open Database"}, "values": {"lowest_optical_vibration_at_Γ_in_cm⁻¹": 350, "highest_vibration_at_Γ_without_the_longitudinal_shift_in_cm⁻¹": 350}, "notes_on_the_results": {"notes": ["Optical vibrations at Γ in cm⁻¹: 350 (×3). Its kinetic energy is 60% O and 40% Mg. In a polar crystal these are the transverse frequencies.", "Each element's frequency in cm⁻¹, if one of its atoms moved in every primitive cell, all in step, with the other atoms held, as a root mean square over sites and directions: Mg 221 and O 272. That leaves out the forces between an atom and its own copies, the nearest 3.0 Å away, so an atom that moved alone could be far faster. The root mean square of all the frequencies at Γ, with the three acoustic ones as zero, is 248 cm⁻¹."]}, "run_times": {"this_calculation": ["Our DFT code, revPBE DFPT Γ-point phonons with their ground state (2 atoms, 432 k-points): 1 s on 4 vCPUs (Intel Xeon)."]}}